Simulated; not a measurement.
{"formula": "PbInPuCl6", "space_group": "P-31c", "property": "relaxed structure and formation energy", "method": {"name": "r²SCAN+rVV10", "program": "dft", "known_error": "On compounds of Pa to Cm in our tests, with or without rVV10, it missed over 50 measured formation enthalpies by 0.07 to 0.08 eV per atom and 147 volumes by 2.2% on average."}, "notes": ["A learned potential took the relaxation's first steps, and DFT finished it. No distortion of lower symmetry was looked for, except any that an order of spins or orbitals brings, so the crystal may be unstable against one.", "The values with spin–orbit coupling rest on a further run, with no atom moved and the spins started along c. All the others leave it out. With Pa to Cm we haven't tested the coupling's effect on the formation energy against measurement, and it can differ much between functionals and between programs.", "The hull is built from a list of measured and predicted phases of these elements, in the same method. Most of those were relaxed by a learned potential and then loosely by DFT, which in a few left the potential's cell as it was.", "In our tests the cohesive energies of Th to Cm missed by up to 1 eV per atom.", "Without spin–orbit coupling, which lowers free atoms of Tl, Pb, Bi and Po, the cohesive energy is too high.", "The density takes Pu's mass number as 244.", "Our list of phases has no other structure of this formula, so none was compared.", "A partly filled 5f shell has several states in r²SCAN, and a calculation can end in one that is up to 0.1 eV per atom above the lowest, with another gap and another ranking of the magnetic orders.", "The moments on plutonium are the spins alone, without the orbital moment, which opposes the spin and is usually as large or larger. The real moments on plutonium, and their order, may be quite different, or they may vanish. With five 5f electrons plutonium's real moment is about 1 μB at most, and with six it is zero, so a larger spin here doesn't mean a larger real moment.", "Plutonium has no stable isotope, so this crystal is radioactive.", "With spin–orbit coupling a gap in r²SCAN+rVV10 is usually too narrow, so it needn't be nearer the real one than the gap without.", "r²SCAN+rVV10 can choose the wrong magnetic order, or give one to a crystal that really has none."], "caution": "Some of these results are doubtful; see the notes after them.", "structure": {"cell": {"a": 7.401, "c": 12.459}, "sites": [["Pb", "2c", "1/3", "2/3", 0.25], ["In", "2b", 0, 0, 0], ["Pu", "2d", "2/3", "1/3", 0.25], ["Cl", "12i", 0.0163, 0.3722, 0.6282]], "relaxed_in": "r²SCAN+rVV10", "before_relaxation": {"source": "a calculated one from the Alexandria database", "space_group": "P-31c", "cell": {"a": 7.452, "c": 13.245}, "sites": [["Pb", "2c", "1/3", "2/3", 0.25], ["In", "2b", 0, 0, 0], ["Pu", "2d", "2/3", "1/3", 0.25], ["Cl", "12i", 0.0188, 0.3709, 0.6356]]}}, "values": {"formation_energy_eV_per_atom": -1.752, "energy_above_hull_meV_per_atom": 80, "cohesive_energy_eV_per_atom": 3.68, "band_gap_eV": 1.12, "gap_is_direct": true, "least_direct_gap_eV": 1.12, "density_g_per_cm3": 4.38, "volume_Å3_per_atom": 32.83, "magnetic_order": "ferromagnetic", "kind_of_order_is_decided_in_this_method": false, "net_moment_μB_per_formula_unit": 5.0, "formation_energy_with_spin_orbit_eV_per_atom": -1.703, "band_gap_with_spin_orbit_eV": 0.94, "dimensions_of_bonding": 3, "is_polar": false, "nearest_neighbours_Å": {"Pu–Cl": 2.73, "Pb–Cl": 2.89, "In–Cl": 3.13}, "neighbours": {"Pb": "6 Cl at 2.89 Å [PbCl₆ octahedron, angles 78 to 95°]", "In": "6 Cl at 3.13 Å [InCl₆ octahedron, angles 84 to 96°]", "Pu": "6 Cl at 2.73 Å [PuCl₆ octahedron, angles 84 to 92°]", "Cl": "1 Pu at 2.73 Å, 1 Pb at 2.89 Å and 1 In at 3.13 Å"}, "lowest_mixture_of_other_formulas": [{"formula": "In2PuCl5", "space_group": "Pnma", "share_of_atoms": 0.444, "formation_energy_eV_per_atom": -1.768, "structure_is_from": "Alexandria"}, {"formula": "PbCl2", "space_group": "Pnma", "share_of_atoms": 0.333, "formation_energy_eV_per_atom": -1.464, "structure_is_from": "the Materials Project"}, {"formula": "PuCl3", "space_group": "P6_3/m", "share_of_atoms": 0.222, "formation_energy_eV_per_atom": -2.514, "structure_is_from": "the Materials Project"}], "energy_above_that_mixture_meV_per_atom": 80}, "notes_on_the_results": {"notes": ["Through its 6 Cl, Pb shares edges with 3 Pu, and corners with 6 In. Through its 6 Cl, In shares corners with 6 Pb and 6 Pu. Through its 6 Cl, Pu shares edges with 3 Pb, and corners with 6 In.", "The formation energy is relative to fcc Pb, fcc In, distorted δ-Pu (not its usual form, antiferromagnetic in r²SCAN+rVV10, unlike the real metal) and Cl₂ molecules.", "The magnetic order is undecided, since the lowest states are too close to rank with confidence. The spins lie 7.4 Å or more apart and hardly couple, so they would be paramagnetic at all but the lowest temperatures.", "A distortion to a lower symmetry strains the crystal by up to 0.4% and shifts atoms by up to 0.03 Å, which is averaged out in the structure that is given. Before that averaging, Pu has 6 Cl (4 at 2.72 and 2 at 2.75 Å).", "The band gap is direct, at M. Both edges of the gap belong to the majority spin. The valence bands are as high at Γ, to within 0.01 eV. r²SCAN puts the filled 5f levels of plutonium too high and the empty ones too low, so the real gap may be much wider than r²SCAN's, as it was by 1.5 to 2 eV in our tests of three dioxides.", "Spin–orbit coupling changes the gap by at most a third, and on average narrows the direct gaps by under a third of the least one, so the bands are taken not to be inverted by it."]}, "run_times": {"relaxation_and_ground_state": ["The learned potential PET-OMat, first guess at the structure, which DFT may not use (18 atoms): 11 s on 4 vCPUs (AMD EPYC).", "r²SCAN+rVV10 single point (18 atoms, 18 k-points, spin-polarised): 3.5 min on 4 vCPUs (Intel Xeon).", "r²SCAN+rVV10 single point, 19 runs (spin-polarised): from 25 s (18 atoms, 100 k-points, light settings) to 4.8 min (36 atoms, 48 k-points, light settings) on 16 vCPUs, summing to 37 min.", "r²SCAN+rVV10 relaxation, 6 runs (spin-polarised): from 59 s (18 atoms, 75 k-points, 2 steps) to 14 min (36 atoms, 12 k-points, 12 steps) on 16 vCPUs, summing to 31 min.", "r²SCAN+rVV10 single point with band energies, 3 runs (18 atoms, spin-polarised): from 49 s (12 k-points, bands at 14 k-points) to 2.1 min (60 k-points, bands at 41 k-points) on 16 vCPUs (Intel Xeon), summing to 4.6 min.", "r²SCAN+rVV10+SOC single point with band energies, 2 runs (18 atoms, 12 k-points): 5.2 min (bands at 14 k-points) and 52 min (with a search for the band edges over many further k-points) on 16 vCPUs (Intel Xeon).", "Together these used 35 vCPU-hours."]}}